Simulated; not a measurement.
{"formula": "NiSb(PO4)2", "space_group": "P2_1/m", "property": "Bader charges", "method": {"name": "r²SCAN+U (U = 2.4 eV on Ni), with Bader's analysis of the density", "program": "our DFT code", "known_error": "In our tests on over 100 crystals, our DFT code's and VASP's mean charges of an element differed by 0.01 e in the median, and by about 0.3 e at most, in perchlorates, where our DFT code's match a calculation with all the electrons."}, "notes": ["Sites are numbered by element in the order of the structure's list, and are given only where an element's atoms differ by 0.05 e or more.", "A Bader charge is not an oxidation state: in a salt it's usually smaller, and in an alloy it also counts how the atoms share the space.", "Our own script averages the atoms' charges, and gives any maximum of the density on a bond between two like atoms of a non-metal or metalloid to those atoms.", "The values leave out spin–orbit coupling.", "The remaining notes are on the crystal's structure and ground state.", "In our tests on oxides of divalent Mn or Ni, the gap in r²SCAN with a U was mostly too narrow, by up to 1.8 eV.", "r²SCAN+U can choose the wrong magnetic order, or give one to a crystal that really has none."], "caution": "The crystal's structure or ground state is in some doubt; see the notes after the results.", "values": {"mean_charges_e": {"Ni": 1.45, "Sb": 2.55, "P": 3.86, "O": -1.46}, "charges_of_unlike_sites_e": {"O1": -1.47, "O2": -1.52, "O3": -1.44, "O4": -1.5, "O5": -1.46, "O6": -1.43}, "mean_basin_volumes_Å3": {"Ni": 9.6, "Sb": 12.7, "P": 2.8, "O": 14.5}}, "structure": {"cell": {"a": 4.794, "b": 6.113, "c": 9.815, "beta": 93.14}, "sites": [["Ni", "2e", 0.0892, 0.25, 0.2261], ["Sb", "2e", 0.4214, 0.25, 0.714], ["P", "2e", 0.6506, 0.25, 0.4112], ["P", "2e", 0.8763, 0.25, 0.9106], ["O", "2e", 0.1883, 0.25, 0.882], ["O", "2e", 0.3372, 0.25, 0.392], ["O", "2e", 0.7348, 0.25, 0.5646], ["O", "2e", 0.8418, 0.25, 0.0607], ["O", "4f", 0.282, 0.5552, 0.1668], ["O", "4f", 0.209, 0.5553, 0.6627]], "relaxed_in": "r²SCAN+U (U = 2.4 eV on Ni)", "starting_structure": "a calculated one from the Materials Project"}, "ground_state": {"method": "r²SCAN+U", "program": "our DFT code", "energy_above_hull_meV_per_atom": 118, "magnetic_order": "antiferromagnetic"}, "notes_on_the_results": {"notes": ["The remaining notes are on the crystal's structure and ground state.", "In its magnetic order, a distortion strains the crystal by up to 0.2% and shifts atoms by up to 0.03 Å, which is averaged out in the structure that is given."]}, "run_times": {"this_property": ["Our DFT code, r²SCAN+U single point with Bader charges (48 atoms, 64 k-points, spin-polarised): 95 s on 16 vCPUs (AMD EPYC)."]}}